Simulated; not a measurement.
{"formula": "Cr23C6", "space_group": "Fm-3m", "property": "an error bar on a formation energy", "method": {"name": "BEEF-vdW's ensemble, starting from the crystal as relaxed in r²SCAN", "program": "VASP 6.6.1", "settings": {"compare": "elements"}, "run_in": "BEEF-vdW", "as_run": ["Energies in BEEF-vdW, by VASP. Each spread is one standard deviation over its ensemble of functionals, with the structures and densities held.", "The crystal was relaxed again in BEEF-vdW, from its ground state's magnetic order, and its volume fell by 4.3% and it lost its moments."], "by_quantity": ["formation energy: BEEF-vdW, with its ensemble's spread"], "in_general": "The crystal, its elements and competing phases are relaxed in BEEF-vdW, which has an ensemble of variants (Wellendorff et al., 2012). All variants are GGAs with the same dispersion, so their spread misses shared errors. Of our 124 nonmagnetic compounds, 65% had a measured enthalpy within one spread. BEEF-vdW's formation enthalpies averaged 0.18 eV per atom too shallow for insulators, 0.12 for carbides, nitrides and borides, and about right for intermetallics. VASP gives the energies, their parts, forces and stresses, and ASE makes the ensemble's members from the parts. Our own scripts step the structures to their minima, take differences between phases, and work out the members' spread and shares."}, "notes": ["Energies in BEEF-vdW, by VASP. Each spread is one standard deviation over its ensemble of functionals, with the structures and densities held.", "It wasn't set against any competing phase.", "All the ensemble's functionals are GGAs, so its spread leaves out what a U or exact exchange would do to d or f electrons with moments. Our 124 test compounds had no moments."], "values": {"formation_energy_in_BEEF-vdW_in_eV_per_atom": -0.039, "spread_of_the_formation_energy_over_BEEF-vdW's_ensemble_in_eV_per_atom": 0.101}, "structure": {"cell": {"a": 10.715}, "sites": [["Cr", "4a", 0, 0, 0], ["Cr", "8c", 0.25, 0.25, 0.25], ["Cr", "32f", 0.3824, 0.3824, 0.3824], ["Cr", "48h", 0, 0.17, 0.17], ["C", "24e", 0.2733, 0, 0]], "relaxed_in": "r²SCAN", "starting_structure": "a measured one from the Crystallography Open Database"}, "notes_on_the_results": {"notes": ["The crystal was relaxed again in BEEF-vdW, from its ground state's magnetic order, and its volume fell by 4.3% and it lost its moments.", "Formation energy: −0.039 eV per atom, with a spread of 0.101, from antiferromagnetic bcc Cr (space group Im-3m) and graphite (space group P6_3/mmc)."], "on_the_method": {"uncertainty_of_the_calculation": {"formation energy": "0.1 eV per atom"}}}, "run_times": {"this_calculation": ["VASP, BEEF-vdW single point (29 atoms, 3×3×3 k-mesh, spin-polarised, light settings): 14 min on 32 vCPUs (AMD EPYC).", "The learned potential PET-OMat, finite-difference Hessian to precondition DFT's relaxation, 4 runs (29 atoms): 10 to 28 s each on 4 vCPUs, summing to 66 s.", "VASP, BEEF-vdW relaxation, 4 runs (29 atoms, spin-polarised): from 2.3 h (210 k-points, 3 steps) to 5.7 h (4×4×4 k-mesh, 6 steps) on 32 vCPUs (Intel Xeon), summing to 16 h.", "VASP, BEEF-vdW single point with its error ensemble (29 atoms, 210 k-points, spin-polarised): 55 min on 32 vCPUs (Intel Xeon).", "VASP, BEEF-vdW single point with its error ensemble, 2 runs: 32 s (4 atoms, 3,872 k-points) and 37 s (2 atoms, 4,394 k-points, spin-polarised) on 16 vCPUs (AMD EPYC).", "Together these used 557 vCPU-hours."]}}